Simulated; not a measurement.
{"formula": "Pb2(IO3)(PO4)", "space_group": "P2_1/c", "property": "spin–orbit splittings at the band edges", "method": {"name": "r²SCAN with spin–orbit coupling", "program": "dft", "known_error": "In our tests on 11 semiconductors with no atom heavier than tellurium, r²SCAN's split-off energies were typically 5% under the measured ones (in Carrier and Wei, arXiv:cond-mat/0403409), while its gaps are usually too narrow, and its spin splittings have had only one test against measurement (Sakano et al., arXiv:1205.3005)."}, "notes": ["The bands, and so the gap, were made self-consistent with spin–orbit coupling, with no atom moved.", "The crystal has an inversion, which with time reversal keeps every level twofold, so no band's spins are split.", "Coordinates of k are in the reciprocal axes of the conventional cell.", "The remaining notes are on the crystal's structure and ground state.", "The gap in r²SCAN is typically 20 to 30% too narrow, by our tests.", "With spin–orbit coupling a gap in r²SCAN is usually too narrow, so it needn't be nearer the real one than the gap without."], "caution": "The crystal's structure or ground state is in some doubt; see the notes after the results.", "structure": {"cell": {"a": 7.348, "b": 6.86, "c": 13.782, "beta": 107.08}, "sites": [["Pb", "4e", 0.1201, 0.1611, 0.2088], ["Pb", "4e", 0.2684, 0.6334, 0.0479], ["P", "4e", 0.2142, 0.1558, 0.9963], ["I", "4e", 0.3686, 0.6281, 0.32], ["O", "4e", 0.0755, 0.1978, 0.5248], ["O", "4e", 0.1368, 0.0846, 0.8863], ["O", "4e", 0.1793, 0.5485, 0.2058], ["O", "4e", 0.2217, 0.6731, 0.8463], ["O", "4e", 0.2418, 0.513, 0.5736], ["O", "4e", 0.4075, 0.2406, 0.5126], ["O", "4e", 0.4928, 0.2604, 0.2486]], "relaxed_in": "r²SCAN", "starting_structure": "a measured one from the Crystallography Open Database"}, "values": {"r²SCAN_gap_without_the_coupling_eV": 3.72, "r²SCAN_gap_with_the_coupling_eV": 3.52, "valence_top_at": "near k = (0.5, 0, −0.21)", "conduction_bottom_at": "near k = (0.42, 0, −0.33)", "valence_spin_splitting_meV": 0, "valence_spin_splitting_coefficient_α_eV_Å": 0, "conduction_spin_splitting_meV": 0, "conduction_spin_splitting_coefficient_α_eV_Å": 0}, "ground_state": {"method": "r²SCAN", "program": "dft", "energy_above_hull_meV_per_atom": 0, "magnetic_order": "none"}, "notes_on_the_results": {"notes": ["Without the coupling, neither edge is a threefold level that lies clear of the other bands, so no split-off energy is given.", "The remaining notes are on the crystal's structure and ground state.", "The ground state's band edges weren't searched for again with spin–orbit coupling, so its gap with that may be too wide."]}, "run_times": {"this_property": ["r²SCAN+SOC single point with band energies (44 atoms, 18 k-points, with a search for the band edges over many further k-points): 54 s on 16 vCPUs (AMD EPYC)."]}}